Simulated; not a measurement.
{"formula": "YIr", "space_group": "Pm-3m", "property": "a calculation that gave no result", "of": {"calculation": "magnetocrystalline anisotropy", "settings": {"functional": "r2SCAN", "self-consistent": false}}, "method": {"name": "magnetocrystalline anisotropy, for the crystal as relaxed in r²SCAN", "program": "dft"}, "caution": "The crystal's structure or ground state is in some doubt; see the notes after the results.", "structure": {"cell": {"a": 3.417}, "sites": [["Y", "1a", 0, 0, 0], ["Ir", "1b", 0.5, 0.5, 0.5]], "relaxed_in": "r²SCAN", "starting_structure": "a measured one from the Crystallography Open Database"}, "ground_state": {"method": "r²SCAN", "program": "dft", "energy_above_hull_meV_per_atom": 0, "magnetic_order": "antiferromagnetic", "kind_of_order_is_decided_in_this_method": false}, "notes_on_the_results": {"notes": ["The anisotropy is not settled, since the spins' response to spin–orbit coupling could not be solved.", "The remaining notes are on the crystal's structure and ground state.", "The magnetic order is undecided, since the lowest states are too close to rank with confidence. DFT often gives a metal weak moments that the real one lacks, so this one's may not be real.", "In its magnetic order, a distortion strains the crystal by up to 0.9%, which is averaged out in the structure that is given."]}, "run_times": {"this_calculation": ["r²SCAN single point with force-theorem magnetic anisotropy, stopped by an error (4 atoms, 486 k-points, spin-polarised): 11 s on 16 vCPUs (AMD EPYC)."]}}